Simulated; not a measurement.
{"material": "amorphous Ga₇₂Zr₂₈ oxide", "family": "amorphous oxide semiconductors", "design": {"base": "Ga", "second": "Zr", "second_percent": 28, "third": null, "third_percent": 0, "fourth": null, "fourth_percent": 0}, "nominal_atomic_percent": {"Ga": 27.27, "O": 62.12, "Zr": 10.61}, "method": "One cell of this glass, which learned potentials quenched from the melt and DFT then relaxed. One cell's values scatter about the glass's. Springs kept the hot anions from pairing. So fast a quench leaves more disorder than a real glass has, and the composition may really crystallise or unmix. VASP then calculated the cells in r²SCAN+rVV10 at one k-point, without spin. A cell counts as relaxed if no force is over 0.15 eV/Å. A learned potential proposes how the ions follow a strain or a field, and directions in which it slides are pinned. That can leave one cell's modulus a fifth too high. The moduli are Voigt's averages, an upper bound. Neighbours are counted within 1.32 times the cation's usual distance to its three nearest anions, and their means are over the cations. The mean bond length averages each kind of bond's median. The formation energy is from the elements' crystals and molecules, whose runs had their own cutoff and k-meshes, with no correction. The electrons' responses are plain r²SCAN's. The spectrum is of independent electrons on a finer mesh, with the empty bands raised by HSE06's shift. Tauc's line is fitted where α is 30,000 to 200,000 per cm, and no gap is given where it ends well below the cells' lowest transitions. The index is at 633 nm, from ε∞ in a finite field, with that spectrum's dispersion.", "check_against_measurements": {"summary": "Against measurements on dense films and bulk glasses of oxides and oxynitrides, this method's mean error, and its root-mean-square error in a change, were: density 1% low and 5% (45 cases); Young's modulus 18% low and 21% (29 cases); index 1% high and 3% (34 cases); dielectric constant κ 3% low and 37% (76 cases); Tauc gap 13% low and 23% (31 cases, and 1 with no value). Over amorphous materials of all sorts, they were 1% high and 2% for 50 bond lengths, and 1% high and 13% for 53 coordination numbers. No formation energy or thermal conductivity was compared.", "properties": {"density": {"bar": "met", "least_change_taken_as_resolved": "12%"}, "Young's modulus": {"bar": "missed, with an error in a change of 21% (23% among films), against a bar of 11% and 64% for predicting no change", "least_change_taken_as_resolved": "26%"}, "refractive index": {"bar": "missed, with an error in a change of 4.1% among films, against a bar of 3.5% and 19% for predicting no change", "least_change_taken_as_resolved": "7%"}, "dielectric constant κ": {"bar": "missed, with an error in a change of 37% (45% among films), against a bar of 15% and 90% for predicting no change", "least_change_taken_as_resolved": "57%"}, "mean bond length": {"bar": "missed, with an error in a change of 2.7% among films, against a bar of 2% and 22% for predicting no change", "least_change_taken_as_resolved": "4%"}, "mean coordination number": {"bar": "missed, with an error in a change of 13% (15% among films), against a bar of 10% and 69% for predicting no change", "least_change_taken_as_resolved": "17%"}}}, "atoms_in_the_cell": {"Ga": 28, "O": 64, "Zr": 11}, "density_g_per_cm3": 5.505, "youngs_modulus_gpa": 149.121, "mean_coordination": 5.41, "mean_bond_length_angstrom": 1.996, "formation_energy_ev_per_atom": -2.54, "bulk_modulus_gpa": 137.05, "shear_modulus_gpa": 56.543, "failures": [], "structure_from_the_learned_potential": {"cubic_cell_side_angstrom": 10.648, "positions_angstrom": {"Ga": [[1.438, 5.143, 5.77], [10.504, 6.034, 3.313], [9.016, 5.223, 7.329], [8.83, 3.514, 1.904], [5.45, 9.904, 2.867], [8.366, 8.807, 3.97], [3.94, 7.076, 6.896], [4.346, 10.601, 5.491], [6.795, 10.399, 9.177], [2.978, 9.609, 1.142], [5.976, 2.373, 7.484], [1.101, 9.829, 6.776], [10.33, 10.359, 9.202], [3.493, 3.766, 0.535], [9.094, 8.384, 7.204], [6.233, 2.222, 4.164], [2.645, 6.77, 1.765], [5.294, 7.364, 4.107], [5.899, 5.174, 5.907], [0.365, 2.07, 6.908], [0.102, 0.576, 3.911], [5.255, 1.198, 0.789], [8.289, 0.395, 6.41], [3.455, 2.903, 5.909], [10.632, 5.411, 10.596], [3.08, 1.741, 3.064], [6.205, 4.275, 10.215], [4.141, 4.665, 3.392]], "O": [[6.415, 8.609, 9.61], [5.495, 3.07, 5.766], [10.011, 0.264, 7.153], [5.815, 0.421, 4.408], [1.808, 0.946, 7.158], [4.675, 2.865, 3.217], [2.172, 6.099, 7.228], [3.814, 7.646, 8.637], [10.211, 5.039, 5.883], [9.64, 1.795, 1.761], [2.722, 7.78, 0.161], [4.105, 9.24, 4.208], [10.571, 7.65, 9.922], [10.564, 2.073, 5.012], [2.472, 2.835, 9.778], [5.173, 2.976, 0.514], [7.991, 0.945, 10.095], [2.692, 8.444, 6.297], [9.346, 5.002, 9.128], [1.453, 9.675, 8.712], [3.735, 5.259, 1.659], [1.758, 3.512, 6.863], [0.866, 6.243, 1.693], [8.45, 8.776, 0.877], [7.624, 3.188, 3.368], [9.437, 2.985, 7.388], [6.545, 6.159, 10.384], [1.701, 8.747, 2.296], [6.905, 3.407, 8.679], [6.861, 0.692, 7.565], [5.67, 5.476, 4.055], [5.502, 7.214, 5.942], [10.596, 1.557, 9.461], [4.035, 0.422, 2.065], [8.28, 9.242, 5.782], [7.807, 3.677, 0.414], [4.251, 10.491, 7.28], [3.178, 1.354, 4.917], [0.878, 9.851, 4.91], [4.364, 4.996, 9.832], [4.474, 5.168, 7.098], [9.192, 10.328, 3.272], [10.513, 10.216, 0.499], [2.374, 2.925, 1.749], [2.881, 4.303, 4.745], [4.702, 8.726, 1.341], [7.861, 1.786, 5.372], [9.613, 7.644, 3.255], [8.75, 9.34, 8.806], [6.587, 0.388, 1.793], [9.218, 6.35, 0.818], [5.104, 0.467, 9.762], [1.579, 5.552, 9.611], [8.265, 6.893, 7.814], [0.225, 8.099, 7.122], [6.63, 8.46, 3.401], [9.793, 4.396, 3.248], [3.552, 6.954, 3.445], [10.444, 3.618, 0.384], [2.463, 0.352, 0.029], [1.192, 6.521, 4.48], [1.373, 0.889, 2.652], [4.088, 2.529, 7.778], [7.666, 4.729, 6.106]], "Zr": [[8.972, 2.902, 9.471], [8.209, 7.322, 9.932], [8.962, 3.45, 4.998], [2.175, 8.328, 4.359], [10.4, 8.198, 1.278], [8.542, 0.17, 1.268], [3.179, 0.766, 8.706], [2.947, 4.437, 8.452], [1.618, 7.534, 8.738], [0.951, 1.775, 0.727], [4.91, 7.453, 10.311]]}}, "structure_relaxed_by_dft": {"cubic_cell_side_angstrom": 10.628, "positions_angstrom": {"Ga": [[1.443, 5.129, 5.751], [10.493, 6.017, 3.318], [8.998, 5.21, 7.318], [8.835, 3.519, 1.888], [5.443, 9.872, 2.857], [8.35, 8.782, 3.961], [3.939, 7.08, 6.883], [4.349, 10.56, 5.493], [6.777, 10.364, 9.154], [2.964, 9.597, 1.138], [5.963, 2.364, 7.461], [1.099, 9.808, 6.763], [10.301, 10.344, 9.195], [3.47, 3.774, 0.522], [9.062, 8.358, 7.197], [6.233, 2.21, 4.14], [2.642, 6.775, 1.773], [5.287, 7.341, 4.091], [5.888, 5.155, 5.891], [0.362, 2.061, 6.901], [0.094, 0.586, 3.887], [5.237, 1.197, 0.797], [8.269, 0.391, 6.381], [3.44, 2.878, 5.898], [10.612, 5.414, 10.586], [3.072, 1.743, 3.059], [6.191, 4.266, 10.197], [4.137, 4.657, 3.369]], "O": [[6.392, 8.577, 9.601], [5.487, 3.062, 5.746], [9.991, 0.266, 7.137], [5.814, 0.404, 4.402], [1.818, 0.942, 7.144], [4.674, 2.851, 3.19], [2.164, 6.099, 7.21], [3.802, 7.639, 8.626], [10.196, 5.046, 5.864], [9.641, 1.788, 1.786], [2.706, 7.782, 0.159], [4.101, 9.201, 4.199], [10.544, 7.625, 9.918], [10.56, 2.078, 5.002], [2.456, 2.836, 9.756], [5.147, 2.971, 0.498], [7.975, 0.942, 10.068], [2.685, 8.463, 6.299], [9.334, 4.999, 9.12], [1.437, 9.657, 8.708], [3.751, 5.272, 1.632], [1.749, 3.503, 6.853], [0.864, 6.236, 1.692], [8.433, 8.768, 0.884], [7.617, 3.204, 3.351], [9.407, 2.994, 7.367], [6.534, 6.141, 10.388], [1.699, 8.728, 2.302], [6.898, 3.408, 8.648], [6.852, 0.69, 7.544], [5.674, 5.457, 4.033], [5.509, 7.206, 5.931], [10.576, 1.568, 9.439], [4.023, 0.41, 2.067], [8.253, 9.216, 5.771], [7.785, 3.649, 0.406], [4.265, 10.466, 7.286], [3.175, 1.328, 4.906], [0.858, 9.836, 4.892], [4.357, 4.994, 9.796], [4.453, 5.161, 7.074], [9.168, 10.303, 3.259], [10.501, 10.202, 0.508], [2.354, 2.945, 1.757], [2.875, 4.281, 4.724], [4.693, 8.688, 1.348], [7.855, 1.778, 5.33], [9.615, 7.635, 3.259], [8.717, 9.319, 8.797], [6.578, 0.396, 1.797], [9.18, 6.334, 0.848], [5.091, 0.458, 9.748], [1.58, 5.544, 9.593], [8.225, 6.87, 7.813], [0.217, 8.074, 7.114], [6.628, 8.425, 3.375], [9.805, 4.372, 3.25], [3.538, 6.916, 3.464], [10.407, 3.616, 0.402], [2.464, 0.37, 0.027], [1.204, 6.521, 4.479], [1.381, 0.878, 2.635], [4.079, 2.534, 7.766], [7.66, 4.726, 6.078]], "Zr": [[8.947, 2.902, 9.444], [8.188, 7.305, 9.928], [8.954, 3.451, 4.978], [2.165, 8.326, 4.355], [10.378, 8.187, 1.289], [8.524, 0.181, 1.268], [3.178, 0.769, 8.697], [2.939, 4.435, 8.421], [1.613, 7.526, 8.722], [0.95, 1.779, 0.725], [4.889, 7.415, 10.303]]}}, "run_times": ["melt and quench on the learned potential PET-MAD-S 1.6 (with VASP's single points, to correct its pressure), 6 runs (100 to 103 atoms): 1,911 to 4,071 s each on 16 vCPUs (AMD EPYC, Intel Xeon).", "r²SCAN+rVV10 relaxation in VASP, 6 runs (100 to 103 atoms): 550 to 1,011 s each on 16 vCPUs (AMD EPYC, Intel Xeon).", "r²SCAN response to a field in VASP, 4 runs (103 atoms): 1,505 to 1,764 s each on 16 vCPUs (AMD EPYC, Intel Xeon).", "r²SCAN+rVV10 force constants in VASP, 4 runs (103 atoms): 1,282 to 1,370 s each on 16 vCPUs (AMD EPYC, Intel Xeon).", "r²SCAN+rVV10 elastic constants in VASP, 6 runs (100 to 103 atoms): 1,629 to 2,778 s each on 16 vCPUs (AMD EPYC, Intel Xeon).", "HSE06 levels in VASP, 4 runs (103 atoms): 326 to 528 s each on 16 vCPUs (AMD EPYC, Intel Xeon).", "r²SCAN optical spectrum in VASP, 4 runs (103 atoms): 1,806 to 2,201 s each on 16 vCPUs (AMD EPYC, Intel Xeon)."]}